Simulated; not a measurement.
{"formula": "Bi2ZnZrO6", "space_group": "R3", "property": "point defect", "of": {"defect": "Cr on Zr's site"}, "method": {"name": "r²SCAN supercell at one k-point, searched from several starting structures in PBEsol, corrected for its size, and set against HSE06's band edges", "program": "VASP 6.6.1, with our DFT code for the band edges and the permittivity, and pydefect 0.10.1 for the correction", "known_error": "Twenty-nine levels of Ti to Cu, nearly all in tetrahedral semiconductors, were 0.2 eV from measured ones on average, but both in gaps of over 3.5 eV were 0.8 too high; formation energies were 0.5 eV off for Schottky and Frenkel pairs, nearly all in halides, and a like calculation of neutral oxygen vacancies was 0.8 eV off."}, "notes": ["Charges from +2 to −4 were calculated, in a supercell of 60 atoms whose images lie 10.0 Å apart. There, at one mean-value k-point, away from Γ, VASP relaxed 40 defect structures with PBEsol, and then, with r²SCAN, the best at each charge that the defect held. A relaxation stops, often at its first step in the second functional, once it is predicted to gain under 4 meV more in the first or 8 meV in the second, and that gain is counted. One that runs out of steps may have up to 50 meV left. The size correction (after Kumagai and Oba) uses a static permittivity of 26 to 39 by axis.", "Where Cr has a partly filled d or f shell, its levels are less sure, since r²SCAN misplaces such a shell.", "The remaining notes are on the crystal's structure and ground state.", "With spin–orbit coupling a gap in r²SCAN is usually too narrow, so it needn't be nearer the real one than the gap without."], "caution": "Some of these results are doubtful; see the notes after them.", "values": {"host_band_gap_eV": 4.26, "stable_charges": [2, 1, 0, -1, -4], "transition_levels": [{"charges": "+2/+1", "above_valence_band_eV": 1.46, "below_conduction_band_eV": 2.8}, {"charges": "+1/0", "above_valence_band_eV": 1.53, "below_conduction_band_eV": 2.72}, {"charges": "0/-1", "above_valence_band_eV": 1.78, "below_conduction_band_eV": 2.48}, {"charges": "-1/-4", "above_valence_band_eV": 3.87, "below_conduction_band_eV": 0.39}], "formation_energy_with_fermi_level_at_valence_band_top_eV": {"+2": -2.69, "+1": -1.24, "0": 0.3, "-1": 2.08, "-2": 6.1, "-3": 9.98, "-4": 13.7}, "formation_energy_with_fermi_level_in_mid_gap_eV": -0.05, "growth_for_these_energies": {"favours_the_defect": "most", "chemical_potentials_from_elements_at_0_K_eV": {"Cr": -4.14, "Zr": -8.3}, "in_equilibrium_with": ["the phases into which the crystal would decompose, in its place", "solid Bi₂O₃ from the Materials Project", "solid ZnO from the Materials Project", "solid ZrO₂ from the Materials Project", "solid Bi₁₄CrO₂₄ from the Materials Project", "solid ZnCr₂O₄ from the Materials Project"]}, "unpaired_electrons": {"+2": 0, "+1": 1, "0": 2, "-1": 3, "-4": 4}, "capture_of_a_carrier": {"charge_before": 0, "captures": "electron", "zero_phonon_line_eV": 2.48, "relaxation_energy_eV": 1.01, "mean_phonon_energy_meV": 66, "huang_rhys_factor": 15.3, "classical_barrier_to_nonradiative_capture_eV": 0.54, "emission_peak_if_radiative_eV": 1.47, "emission_width_at_300_K_eV": 0.66}}, "structure": {"cell": {"a": 5.761, "c": 14.417}, "sites": [["Bi", "3a", 0, 0, 0], ["Bi", "3a", 0, 0, 0.4999], ["Zn", "3a", 0, 0, 0.2215], ["Zr", "3a", 0, 0, 0.7154], ["O", "9b", 0.0991, 0.3549, 0.7763], ["O", "9b", 0.0974, 0.7345, 0.2766]], "relaxed_in": "r²SCAN", "starting_structure": "a calculated one from the Alexandria database"}, "ground_state": {"method": "r²SCAN", "program": "our DFT code", "energy_above_hull_meV_per_atom": 74, "magnetic_order": "none"}, "notes_on_the_results": {"notes": ["Aligned by the mean electrostatic potential, HSE06's valence-band top lies 0.63 eV below r²SCAN's, and its conduction-band bottom 0.19 eV above r²SCAN's, whose gap is 3.45 eV with the supercell's settings. These values leave out spin–orbit coupling, which narrows the ground state's gap by 0.44 eV. Unless it is said below, a deep level stays put while those edges move, so its depth changes by that edge's shift.", "The level (−1/−4) takes more than one electron at once (negative U), and there the charge −2 lies 0.15 eV higher and −3 lies 0.15 eV higher.", "At a charge of +2, it has 6 O at 1.69 to 2.11 Å, where Zr had 6 O at 2.03 to 2.20 Å. At a charge of +1, with one unpaired electron and 85% of the atoms' spin on one Cr, it has 6 O at 1.70 to 2.12 Å, where Zr had 6 O at 2.03 to 2.20 Å. At a charge of 0, with two unpaired electrons and 90% of the atoms' spin on one Cr, it has 6 O at 1.81 to 2.07 Å, where Zr had 6 O at 2.03 to 2.20 Å. At a charge of −1, with three unpaired electrons and 96% of the atoms' spin on one Cr, it has 6 O at 1.96 to 2.07 Å, where Zr had 6 O at 2.03 to 2.20 Å. At a charge of −4, with four unpaired electrons and 86% of the atoms' spin on one Cr, it has 4 O at 1.95 to 2.18 Å, where Zr had 6 O at 2.03 to 2.20 Å (of which 2 O are now 3.00 to 3.06 Å away), and lies 0.8 Å off the site, and one Bi atom has moved 0.7 Å towards the defect's site.", "These energies put the crystal 74 meV per atom above its competing phases of other formulas, so it is taken as level with them, which narrows the chemical potentials' range or fixes them.", "At a charge of 0 the defect can capture an electron from the conduction-band bottom, which frees 2.48 eV. The atoms then move, by 2.9 amu^½ Å in mass-weighted distance, and give 1.01 eV to phonons, so the emission peaks at 1.47 eV. Of that relaxation, 0.36 eV is the correction for the cell's size, mostly for the ions' polarisation beyond it. The motion and its forces are only those within the cell. By the forces that set off that motion, the phonons' mean energy is 66 meV, and so the Huang–Rhys factor is 15. That makes the band 0.61 eV wide at half its height in the cold, and 0.66 eV at 300 K. The two states' parabolas cross 0.54 eV up, which is the classical barrier to capture without light. Any error in HSE06's gap passes into these energies. Stiff modes rule the phonons' mean energy, so the Huang–Rhys factor is a lower bound. This isn't the light of a transition within Cr's own d or f shells, which wasn't calculated. The electron is taken from its band's edge, though by this method it first traps itself in this crystal, by 0.66 eV, which would lower the zero-phonon line by as much. In our tests in GaN, this method's emission peaks were 0.15 to 0.9 eV too low.", "O₂ is taken as no richer than at 1000 K and 1 bar, and all else is at 0 K. With the Fermi level less than 1.35 eV above the valence-band top, or less than 2.18 eV below the conduction-band bottom, its energy is below zero, so it would form until it had pushed the Fermi level back. No growth is in equilibrium with so unstable a crystal. Its own atoms' chemical potentials are on average 0.07 eV higher than those that are used, and one element's may be many times that, which would shift the formation energies, but not the levels.", "By this method, the last electron at a charge of −4 is bound hardly more deeply, if at all, than one that traps itself in the perfect crystal, which gains 0.66 eV with its self-interaction avoided. So it may belong or pass to the host, and that charge may not be stable. The charge +1 is stable by only 0.04 eV, which is within this method's error, so it may not be stable at all. Only the nearest neighbours are listed, so longer bonds may be left out. In such a compound of Bi, HSE06's gap may be too wide as well as too narrow, and the levels' depths err with it. The edges' error also passes into the formation energies of charged states, and of those with a shallow or localised carrier.", "The remaining notes are on the crystal's structure and ground state.", "Without spin–orbit coupling, a wide gap in r²SCAN of an oxide of Bi is typically within about 10% of the measured edge of absorption."]}, "run_times": {"this_property": ["Our DFT code, r²SCAN single point (10 atoms, 4×4×4 k-mesh): 6 s on 4 vCPUs (AMD EPYC).", "Our DFT code, HSE06 single point with band energies (10 atoms, 50 k-points, bands at 2 k-points): 28 s on 16 vCPUs (Intel Xeon).", "Our DFT code, r²SCAN single point with band energies (10 atoms, 5×5×5 k-mesh, bands at 4 k-points): 9 s on 4 vCPUs (AMD EPYC).", "Our DFT code, r²SCAN DFPT Γ-point phonons, permittivity and Born charges with their ground state (10 atoms, 4×4×4 k-mesh, further k-points of its own for the field's response): 21 s on 16 vCPUs (AMD EPYC).", "pydefect, finite-size charge corrections, 42 runs: 1 to 4 s each on 4 vCPUs, summing to 2.1 min.", "Its runs, timed or not, include those on the perfect crystal, and any on an element, but not those behind its hull of competing phases."]}}